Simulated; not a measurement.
{"formula": "Ti2NbMn", "space_group": "P4/mmm", "property": "relaxed structure and formation energy", "method": {"name": "r²SCAN", "program": "dft", "known_error": "On alloys and other crystals with few anions or none in our tests, it missed measured formation enthalpies by 0.05 eV per atom and volumes by 1.5% on average. Its competing phases and elements may have used any of our builds. Put on one zero, their energies agreed within 0.13 meV per atom in nine of ten, but about one magnetic run in fifty ended in another state."}, "notes": ["A learned potential took the relaxation's first steps, and DFT finished it. No distortion of lower symmetry was looked for, except any that an order of spins or orbitals brings, so the crystal may be unstable against one.", "The hull is built from a list of measured and predicted phases of these elements, in the same method. Most of those were relaxed by a learned potential and then loosely by DFT, which in a few left the potential's cell as it was.", "In our tests the cohesive energies of 22 transition metals missed by 0.4 eV per atom on average, and a compound carries its elements' errors in proportion.", "The states at the Fermi level are averaged over about 0.1 eV.", "The formation energy is relative to ω-Ti (lower in r²SCAN than its usual form), bcc Nb and antiferromagnetic δ-Mn (lower in r²SCAN than its usual form).", "Our list of phases has no other structure of this formula, so none was compared."], "values": {"formation_energy_eV_per_atom": -0.03, "energy_above_hull_meV_per_atom": 32, "cohesive_energy_eV_per_atom": 4.79, "band_gap_eV": 0.0, "states_at_fermi_level_per_eV_per_atom": 0.75, "unenhanced_sommerfeld_coefficient_mJ_per_K2_per_mol_of_atoms": 1.76, "density_g_per_cm3": 6.58, "volume_Å3_per_atom": 15.36, "magnetic_order": "none", "dimensions_of_bonding": 3, "is_polar": false, "nearest_neighbours_Å": {"Ti–Mn": 2.54, "Ti–Nb": 2.93}, "neighbours": {"Ti": "4 Mn at 2.54 Å, 5 Ti (1 at 2.84 and 4 at 2.99 Å) and 4 Nb at 2.93 Å", "Nb": "8 Ti at 2.93 Å and 4 Nb at 2.99 Å [cuboctahedron]", "Mn": "8 Ti at 2.54 Å and 4 Mn at 2.99 Å"}, "shortest_distances_of_other_pairs_Å": {"Nb–Mn": 3.45}, "lowest_mixture_of_other_formulas": [{"formula": "TiMn", "space_group": "Pm-3m", "share_of_atoms": 0.5, "formation_energy_eV_per_atom": -0.124, "structure_is_by_analogy": true}, {"formula": "Nb", "share_of_atoms": 0.25}, {"formula": "Ti", "share_of_atoms": 0.25}], "energy_above_that_mixture_meV_per_atom": 32}, "structure": {"cell": {"a": 2.985, "c": 6.897}, "sites": [["Ti", "2g", 0, 0, 0.2941], ["Nb", "1c", 0.5, 0.5, 0], ["Mn", "1d", 0.5, 0.5, 0.5]], "relaxed_in": "r²SCAN", "before_relaxation": {"source": "a calculated one from the Alexandria database", "space_group": "P4/mmm", "cell": {"a": 3.002, "c": 6.875}, "sites": [["Ti", "2g", 0, 0, 0.2917], ["Nb", "1c", 0.5, 0.5, 0], ["Mn", "1d", 0.5, 0.5, 0.5]]}}, "notes_on_the_results": {"notes": ["No lower state came from starting with parallel or opposed spins."]}, "run_times": {"relaxation_and_ground_state": ["The learned potential PET-OMat, first guess at the structure, which DFT may not use (4 atoms): 8 s on 4 vCPUs (AMD EPYC).", "r²SCAN single point, 19 runs: from 6 s (4 atoms, 784 k-points, light settings) to 29 s (8 atoms, 384 k-points, spin-polarised, light settings) on 4 vCPUs (AMD EPYC), summing to 4.5 min.", "r²SCAN single point (16 atoms, 192 k-points, spin-polarised, light settings): 22 s on 16 vCPUs (AMD EPYC).", "r²SCAN relaxation, 3 runs (4 atoms): from 10 s (588 k-points, 5 steps) to 30 s (576 k-points, spin-polarised, 9 steps) on 4 vCPUs (AMD EPYC), summing to 64 s.", "r²SCAN relaxation, 3 runs: from 13 s (4 atoms, 3,388 k-points, 5 steps) to 25 s (8 atoms, 288 k-points, spin-polarised, 10 steps) on 16 vCPUs (AMD EPYC), summing to 59 s.", "r²SCAN single point, 8 runs (spin-polarised, light settings): from 20 s (4 atoms, 648 k-points) to 3.4 min (8 atoms, 400 k-points) on 4 vCPUs (AMD EPYC), summing to 10 min.", "r²SCAN single point with band energies (4 atoms, 726 k-points, bands at 325 k-points): 10 s on 4 vCPUs (AMD EPYC).", "Together these used 85 vCPU-minutes."]}}